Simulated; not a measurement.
{"property": "adsorption energy", "adsorbate": "Cl2", "adsorbate_name": "chlorine", "adsorbate_formula": "Cl2", "surface": "bare Rh(111)", "series": ["Adsorption of the halogens on bare Rh(111), changing the halogen", "Adsorption of chlorinating gases on bare Rh(111), changing the gas", "Adsorption of Cl2 on the close-packed faces of bare metals, changing the metal"], "definition": "The energy of the slab with one adsorbate, less those of the relaxed clean slab and the free adsorbate, so that a negative one means binding. It has no zero-point, thermal or spin–orbit term.", "method": "Plane-wave PAW DFT, with a dipole correction and Gaussian smearing of 0.2 eV, extrapolated to none. r²SCAN+rVV10 relaxed the slabs at a cutoff of 570 eV with a shifted 2×2 mesh, and their energies are single points with a Γ-centred 3×3 mesh. rev-vdW-DF2, vdW-DF2 and RPBE each relaxed the lowest structure and its references again, with no search of its own (so a looser form may be lower in it) and with the slab scaled to its own lattice, at 510 eV (570 for vdW-DF2). The free adsorbate is in a box, at Γ with 0.01 eV of smearing. The DFT code's cutoffs are the middle of a smooth edge, and its single points have its search for lower electronic states. The slab's runs have no spin, though r²SCAN+rVV10 would lower the clean one's free energy at this smearing by 0.10 eV by making it magnetic, which is probably an artefact.", "slab": "The slab was cut from the bulk crystal, with 4 atomic layers. The lowest 2 are held at the bulk's places. Its cell has 64 Rh, and one adsorbate on one side, which is 1.01 per nm².", "search": "The learned potential PET-MAD with D3 and another learned potential proposed poses from 208 starts and 24 further moves. DFT took a few steps in 4 trials, and went on to relax 2. The search was for the whole molecule, and didn't look for its reactions, whose products may lie much lower. Starts were put in contact, so a barrier may lie between the gas and a structure here.", "known_errors": "Against 21 measured energies of atoms, CH₃, CO and NO on late transition metals, most at a higher coverage than ours, r²SCAN+rVV10 failed our check. It missed them by 0.55 eV on average (23% of their mean), always binding too strongly, and changes between like cases by 0.14 eV (38%). The other methods' errors in the energies were 20% in rev-vdW-DF2, 8% in vdW-DF2 and 8% in RPBE. For CO and NO alone r²SCAN+rVV10's error was 51%, and it put CO on another site on 4 of 5 metals where it is measured on top. None of those adsorbates had Cl. Against the RPA on its own structures, on Cu, Ru, Mo and TiN, r²SCAN+rVV10 bound molecules more strongly by 0.42 eV on average (44%, in 38 cases), and atoms and radicals by 0.45 eV (12%, in 17). rev-vdW-DF2 did so by 21% and 13%. In 70 random cases, two searches that were at least as thorough as this one differed by over 0.05 eV in five (by up to 1.2 eV, or about 50%), and in a sixth only one of them found a minimum with the molecule whole. So a lower structure is missed in a few per cent or more. In 25 cases, 1.3 to 2 times the area moved the energy by 0.02 eV on average (1%), and 0.19 at most. On ten metallic faces two more held layers moved CO's and O's energies by 0.06 eV on average (2%), and by 0.13 at most.", "outcome": "No start stayed whole when DFT relaxed it, even one that began with no bond to the surface, so there is no value for the whole adsorbate. The rest is for the lowest product of those starts or of the same at other sites, which needn't be the lowest that there is.", "energy_of_that_product_eV": {"r²SCAN+rVV10": -4.85, "rev-vdW-DF2": -4.32, "vdW-DF2": -3.67, "RPBE": -3.39}, "agreement": "The 4 functionals agree on the sign. They span 1.46 eV, or 30% of r²SCAN+rVV10's value.", "in_r²SCAN+rVV10": {"geometry": {"about": "A bond here is a distance within 0.4 Å of the sum of two covalent radii, or 0.3 Å with H.", "binding": "It is split into 2 × Cl (bonded to the surface's Rh). Within the adsorbate 1 Cl–Cl bond opened.", "bonds_to_the_surface": {"adsorbate Cl to surface Rh": {"ang": [2.41, 2.42, 2.42, 2.43, 2.44, 2.44], "bond_index_ICOBI": [0.27, 0.27, 0.27, 0.26, 0.26, 0.25]}}, "height_of_its_lowest_Cl_over_the_outermost_Rh_ang": 1.85, "largest_move_in_the_slab_but_for_H_ang": {"Rh": 0.07}, "shortest_distance_to_its_periodic_images_ang": 6.72}, "rVV10's_term_within_the_whole_eV": -0.38, "bader_charges_e": {"net_on_the_adsorbate's_atoms": -0.82, "at_its_closest_bonds_before_and_after": {"adsorbate Cl": [0.0, -0.41], "surface Rh": [-0.06, 0.07]}}, "dipole_of_the_free_adsorbate_debye": 0.0, "work_function_clean_and_covered_eV": [5.23, 5.19], "d_band_centre_of_the_clean_site_from_the_fermi_level_eV": {"Rh": -1.91}, "structure": {"about": "In Å, from the slab's nearest atom, with z along the outward normal.", "cell_ang": [[10.714, 0.0, 0.0], [-5.357, 9.279, 0.0], [0.0, 0.0, 23.0]], "adsorbate": ["Cl 1.38 -0.79 1.82", "Cl -1.28 -3.91 1.87"], "nearest_atoms_of_the_slab": ["Rh 0.00 0.00 0.00", "Rh 0.06 -4.69 0.01", "Rh 2.76 -0.01 -0.01", "Rh 1.41 -2.38 -0.02", "Rh -2.65 -4.68 0.01", "Rh -1.33 -2.35 0.00", "Rh 1.37 2.32 -0.04", "Rh -1.29 -7.02 -0.05", "Rh 4.09 -2.37 -0.05", "Rh -4.00 -2.33 -0.05"]}}, "as_the_other_functionals_relaxed_it": {"rev-vdW-DF2": {"lattice_longer_by_percent": 0.6, "bond_from_its_Cl_to_Rh_ang": 2.42}, "vdW-DF2": {"lattice_longer_by_percent": 4.3, "bond_from_its_Cl_to_Rh_ang": 2.54}, "RPBE": {"lattice_longer_by_percent": 1.7, "bond_from_its_Cl_to_Rh_ang": 2.46}}, "orbital_levels_from_the_vacuum_eV": {"about": "An empty level within 1.2 eV of the vacuum is left out.", "r²SCAN+rVV10": {"free_adsorbate": {"highest_filled": -7.58, "lowest_empty": -4.12}}}, "runs_below": "They are those on the slab with its adsorbate, and any that ran out of memory. The references' had like inputs, and are left out with their warnings. The first steps were stopped after six on purpose, which the DFT code can call a failure.", "run_times": ["relaxations with a learned potential, and not DFT (66 atoms): 11 s on one shared H100.", "search for poses with the learned potential PET-MAD-S 1.6.0 and D3 (66 atoms): 348 s on 16 vCPUs (AMD EPYC).", "r²SCAN+rVV10 first steps from several poses in the DFT code (66 atoms): 534 s on 8 vCPUs (Intel Xeon).", "r²SCAN+rVV10 relaxation, 2 runs (66 atoms): 125 to 285 s each on 8 vCPUs (AMD EPYC).", "r²SCAN+rVV10 single point (66 atoms): 586 s on 8 vCPUs (AMD EPYC).", "rev-vdW-DF2 relaxation (66 atoms): 79 s on 8 vCPUs (Intel Xeon).", "rev-vdW-DF2 single point (66 atoms): 85 s on 8 vCPUs (AMD EPYC).", "vdW-DF2 relaxation (66 atoms): 139 s on 8 vCPUs (AMD EPYC).", "vdW-DF2 single point (66 atoms): 142 s on 8 vCPUs (Intel Xeon).", "RPBE relaxation (66 atoms): 123 s on 8 vCPUs (Intel Xeon).", "RPBE single point (66 atoms): 70 s on 8 vCPUs (AMD EPYC)."]}